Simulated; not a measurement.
{"formula": "CaRu6P4", "space_group": "P-6m2", "property": "optical response and colour of a metal", "method": {"name": "r²SCAN", "program": "dft", "known_error": "In our tests on 21 metals, its reflectance near 633 nm missed the measured one by 4 percentage points in the median, but by 19 to 28 in copper, TiN and AuAl₂, and in an earlier test by 38 in VN."}, "notes": ["The spectrum is that of independent particles, without local fields or spin–orbit coupling. The free electrons' damping isn't calculated, but taken as 0.1 eV. The transitions between bands are smeared by 0.1 eV, and their lifetimes, which would smooth peaks and dips, are left out.", "A reflectance is a flat surface's at normal incidence, and the colour is that of its mirror reflection in daylight. They and ε are means over polarisations. The film is free-standing and has that mean ε, and the sunlight is AM1.5G. The sphere is far smaller than the wavelength, and a value for a range is a mean over photon energy. The dip is the lowest clear local minimum from 390 to 750 nm, and its place is only rough.", "The lowest plasmon is taken as the first energy at which ε₁ rises through zero with an ε₂ under 2, or under 5 if that zero is sharp. The strongest peak of energy loss can lie far higher. Over 8 eV ε₁ often grazes zero, so the plasmon can be many eV wide, and another zero could have counted. Its energy hasn't been tested against measurement."], "values": {"unscreened_plasma_energy_of_free_electrons_eV": 3.21, "least_unscreened_plasma_energy_over_polarisations_eV": 2.68, "polarisation_of_plasmon_and_onset": "along c", "lowest_plasmon_eV": 21.47, "interband_onset_eV": null, "reflectance_percent": {"450 nm": 47, "550 nm": 51, "633 nm": 50, "650 nm": 50}, "permittivity_at_633_nm": {"ε1": 3.8, "ε2": 20}, "dip_in_reflectance": {"wavelength_nm": 480, "reflectance_percent": 44}, "interband_ε2": {"0.5 eV": 58, "0.75 eV": 58, "1 eV": 34, "1.25 eV": 31, "1.5 eV": 31, "2 eV": 20, "3 eV": 17, "5 eV": 9.3}, "colour_CIELAB": {"L*": 76, "a*": 1, "b*": 4, "C*": 4}, "sunlight_absorbed_by_an_opaque_piece_percent": 44, "daylight_through_a_10_nm_film_percent": 24, "width_of_hyperbolic_range_eV": 0.0, "absorption_of_a_small_sphere_in_water_um2_per_um3": {"400 to 700 nm": 13, "700 to 1350 nm": 4.8}, "mean_interband_ε2_from_800_to_2500_nm": 41}, "structure": {"cell": {"a": 6.951, "c": 3.659}, "sites": [["Ca", "1a", 0, 0, 0], ["Ru", "3j", 0.5369, 0.4631, 0], ["Ru", "3k", 0.2006, 0.7994, 0.5], ["P", "1c", "1/3", "2/3", 0], ["P", "3k", 0.812, 0.188, 0.5]], "relaxed_in": "r²SCAN", "starting_structure": "a calculated one, made by putting other elements into a structure from the Materials Project or the Crystallography Open Database and relaxing it with the learned potential PET-OMat"}, "ground_state": {"method": "r²SCAN", "program": "dft", "energy_above_hull_meV_per_atom": 22, "magnetic_order": "none"}, "notes_on_the_results": {"notes": ["The free electrons' plasma energy is 3.21 eV (2.7 across c and 4.1 along c). The plasmon is given for light polarised along c, where the crystal conducts best. That polarisation's ε₁ first rises through zero at 1.25 eV, but with an ε₂ of 24 that is too damped to count as a plasmon. The lowest zero that is sharp, or has little loss, is the plasmon at 21.47 eV.", "For light polarised along c, the ε₂ of the transitions between bands is already over 1 at 0.3 eV, the lowest energy that is looked at, so no onset is given. A clear window, in which it stays under 1 just above the plasmon, is looked for only where the plasmon lies under 5 eV.", "At 633 nm, depending on the polarisation, it reflects 53% across c and 44% along c, a contrast of 9 points.", "The absorption of a small sphere of it in water has no strong, clear peak between 0.5 and 5 eV, but rises to 54 μm² per μm³ by 5 eV. The sphere's plasmon needs ε₁ near −3.5 and a small ε₂.", "From 6.58 eV to 7.16 eV, ε₁ is negative for one polarisation and positive for another, and that is the widest of several such stretches. But to count as hyperbolic it has to be larger in size than ε₂ in both, and no such range is 0.05 eV wide. Within that stretch it comes nearest at 6.75 eV, where ε is 0.74 + 7.0i across c and −0.83 + 7.8i along c."]}, "run_times": {"this_property": ["r²SCAN single point with independent-particle optics (11 atoms, 588 k-points, 148 bands, k·p interpolation between the k-points): 2.4 min on 4 vCPUs (AMD EPYC)."]}}